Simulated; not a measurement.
{"formula": "GeO2", "space_group": "P4_12_12", "property": "Seebeck coefficient against doping and temperature", "of": {"carriers": "holes"}, "method": {"name": "Boltzmann equation at a constant relaxation time, on r²SCAN's bands with spin–orbit coupling", "program": "The DFT code and BoltzTraP2 26.3.1", "known_error": "In our only tests with gaps over 1 eV in r²SCAN, on three oxides and TiCoSb, whose gaps reach 2.2 eV, it fell short of all 14 measured coefficients, typically by a third."}, "notes": ["BoltzTraP2 interpolated the bands from 69 k-points that symmetry leaves distinct, and misses further points near the edges by about 1 meV.", "Each mass is that of one parabolic band with as many holes and the same conductivity or Seebeck coefficient.", "The values without an axis are for grains of all orientations side by side.", "While one sign of carrier conducts, the coefficient depends on how the relaxation time changes with energy, and not on its length. The second set of values has scattering in proportion to the density of states, which in doped crystals missed measurements by more, nearly always falling short, and sometimes had the wrong sign.", "Doping only moves the Fermi level in the static crystal's bands, which is crude at 10²¹ per cm³. Phonon drag and polarons are left out, and whether the crystal can be so doped or so heated isn't calculated.", "The remaining notes are on the crystal's structure and ground state.", "The gap in r²SCAN is typically 20 to 30% too narrow, by our tests."], "caution": "Some of these results are doubtful; see the notes after them.", "structure": {"cell": {"a": 4.98, "c": 7.11}, "sites": [["Ge", "4a", 0.1742, 0.1742, 0], ["O", "8b", 0.1671, 0.7742, 0.4573]], "relaxed_in": "r²SCAN", "starting_structure": "a calculated one from the Materials Project"}, "values": {"net_doping_per_cm3": [1e+18, 1e+19, 1e+20, 1e+21], "seebeck_coefficient_microvolt_per_K": {"300 K": [641, 443, 253, 118], "600 K": [788, 590, 394, 217], "900 K": [855, 657, 460, 268]}, "seebeck_coefficient_with_scattering_by_density_of_states_microvolt_per_K": {"300 K": [564, 366, 176, 19], "600 K": [684, 485, 289, 110], "900 K": [762, 564, 366, 179]}, "seebeck_coefficient_by_axis_microvolt_per_K": {"a": {"300 K": [632, 434, 243, 98], "600 K": [768, 570, 374, 198], "900 K": [847, 649, 452, 263]}, "c": {"300 K": [658, 460, 272, 148], "600 K": [816, 617, 421, 240], "900 K": [865, 667, 469, 274]}}, "conductivity_over_relaxation_time_1e18_per_ohm_m_s": {"300 K": [0.0074, 0.074, 0.71, 5.1], "600 K": [0.0042, 0.042, 0.42, 3.6], "900 K": [0.003, 0.03, 0.3, 2.8]}, "conductivity_over_relaxation_time_by_axis_1e18_per_ohm_m_s": {"a": {"300 K": [0.0074, 0.074, 0.7, 4.6], "600 K": [0.0037, 0.037, 0.36, 3.0], "900 K": [0.0024, 0.024, 0.24, 2.2]}, "c": {"300 K": [0.0076, 0.075, 0.73, 6.0], "600 K": [0.0053, 0.053, 0.53, 4.9], "900 K": [0.0041, 0.041, 0.41, 3.9]}}, "fermi_level_below_the_valence_band_top_eV": {"300 K": [-0.13, -0.07, 0.0, 0.08], "600 K": [-0.34, -0.22, -0.1, 0.03], "900 K": [-0.58, -0.41, -0.23, -0.04]}, "conductivity_mass_in_electron_masses": {"300 K": [3.8, 3.8, 4.0, 5.6], "600 K": [6.7, 6.7, 6.8, 7.8], "900 K": [9.4, 9.4, 9.5, 10]}, "seebeck_mass_in_electron_masses": {"300 K": [3.1, 3.1, 3.2, 4.4], "600 K": [4.9, 4.9, 5.0, 5.6], "900 K": [5.5, 5.5, 5.5, 5.6]}, "highest_power_factor_over_relaxation_time_1e10_W_per_m_K2_s": {"300 K": 7.0, "600 K": 17, "900 K": 20}, "doping_at_that_power_factor_per_cm3": {"300 K": 1e+21, "600 K": 1e+21, "900 K": 1e+21}, "seebeck_coefficient_at_that_power_factor_microvolt_per_K": {"300 K": 118, "600 K": 217, "900 K": 268}, "gap_of_these_bands_eV": 4.2}, "ground_state": {"method": "r²SCAN", "program": "dft", "energy_above_hull_meV_per_atom": 72, "magnetic_order": "none"}, "notes_on_the_results": {"notes": ["The bands have a gap of 4.20 eV, against a gap of 4.20 eV without spin–orbit coupling.", "Within 0.3 eV of their top, the valence bands have maxima at Γ (one valley), at a point near k = (0.5, 0.26, 0.5) (4 valleys, 0.17 eV lower), at A (one valley, 0.23 eV lower) and at A (one valley, in one spin–orbit branch, 0.25 eV lower). Here k is in the reciprocal axes of the conventional cell. Valleys with a barrier of under 15 meV between them count as one. Where the coupling parts the spins, a valley that is named for a point may lie beside it.", "The highest power factor is sought among the dopings of 10¹⁷ to 10²¹ per cm³ that give the coefficient the carriers' own sign, and leave the Fermi level within 0.5 eV of the gap. At 300, 600 and 900 K it is still rising at one of those limits.", "The remaining notes are on the crystal's structure and ground state.", "The crystal lies 72 meV per atom above another structure of this formula, one from the Materials Project in space group P4_2/mnm."]}, "run_times": {"this_property": ["r²SCAN+SOC single point with band energies, 3 runs (12 atoms, 64 k-points): from 9 s (bands at 16 k-points) to 16 s (bands at 41 k-points) on 16 vCPUs (AMD EPYC), summing to 37 s.", "BoltzTraP2, band interpolation and Boltzmann transport (12 atoms, 26 bands, 69 irreducible k-points): 8 s on 4 vCPUs (Intel Xeon).", "BoltzTraP2, band interpolation and search for valleys (12 atoms, 26 bands, 69 irreducible k-points): 2 s on 4 vCPUs (Intel Xeon).", "Together these used 11 vCPU-minutes."]}}